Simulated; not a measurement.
{"formula": "AgCuAl2Te4", "space_group": "I-4", "property": "point defect", "of": {"defect": "F on Te's site"}, "method": {"name": "r²SCAN+rVV10 supercell at one k-point, searched from several starting structures in PBEsol, corrected for its size, and set against HSE06's band edges", "program": "VASP 6.6.1, with our DFT code for the band edges and the permittivity, and pydefect 0.10.1 for the correction", "known_error": "Twenty donors' levels were 0.15 eV from measured ones on average, but the seven deeper than 0.1 eV were 0.4 off and the worst 1.4; formation energies were 0.5 eV off for Schottky and Frenkel pairs, nearly all in halides, and a like calculation of neutral oxygen vacancies was 0.8 eV off."}, "notes": ["Charges from +1 to −3 were calculated, in a supercell of 48 atoms whose images lie 11.5 Å apart. There, at one mean-value k-point, away from Γ, VASP relaxed 17 defect structures with PBEsol, and then, with r²SCAN+rVV10, the best at each charge that the defect held. A relaxation stops, often at its first step in the second functional, once it is predicted to gain under 4 meV more in the first or 8 meV in the second, and that gain is counted. One that runs out of steps may have up to 50 meV left. The size correction (after Kumagai and Oba) uses a static permittivity of 9.7 to 9.9 by axis.", "F₂ is taken as no richer than at 1000 K and 1 bar, and all else is at 0 K.", "The remaining notes are on the crystal's structure and ground state.", "r²SCAN+rVV10 puts Cu's and Ag's filled d levels too high, so such a compound's gap is typically 0.6 to 1.1 eV too narrow, and can close.", "With spin–orbit coupling a gap in r²SCAN+rVV10 is usually too narrow, so it needn't be nearer the real one than the gap without."], "caution": "Some of these results are doubtful; see the notes after them.", "values": {"host_band_gap_eV": 2.12, "stable_charges": [1, -1, -2], "transition_levels": [{"charges": "+1/-1", "above_valence_band_eV": 1.1, "below_conduction_band_eV": 1.02}, {"charges": "-1/-2", "above_valence_band_eV": 1.97, "below_conduction_band_eV": 0.15}], "formation_energy_with_fermi_level_at_valence_band_top_eV": {"+1": 1.66, "0": 2.97, "-1": 3.87, "-2": 5.83, "-3": 8.14}, "formation_energy_with_fermi_level_in_mid_gap_eV": 2.72, "growth_for_these_energies": {"favours_the_defect": "most", "chemical_potentials_from_elements_at_0_K_eV": {"F": -4.99, "Te": -0.45}, "in_equilibrium_with": ["the phases into which the crystal would decompose, in its place", "solid AgAlTe₂ from the Materials Project", "solid Cu₃Al from the Materials Project", "solid AlF₃ from the Materials Project"]}, "unpaired_electrons": {"+1": 0, "-1": 0, "-2": 1}, "capture_of_a_carrier": {"charge_before": 0, "captures": "electron", "zero_phonon_line_eV": 1.22, "relaxation_energy_eV": 1.11, "mean_phonon_energy_meV": null, "huang_rhys_factor": null, "classical_barrier_to_nonradiative_capture_eV": null, "emission_peak_if_radiative_eV": null, "emission_width_at_300_K_eV": null}}, "structure": {"cell": {"a": 6.16, "c": 12.05}, "sites": [["Ag", "2a", 0, 0, 0], ["Cu", "2c", 0, 0.5, 0.25], ["Al", "2b", 0, 0, 0.5], ["Al", "2d", 0, 0.5, 0.75], ["Te", "8g", 0.2372, 0.2445, 0.3692]], "relaxed_in": "r²SCAN+rVV10", "starting_structure": "a calculated one from the Open Quantum Materials Database"}, "ground_state": {"method": "r²SCAN+rVV10", "program": "our DFT code", "energy_above_hull_meV_per_atom": 7, "magnetic_order": "none"}, "notes_on_the_results": {"notes": ["Aligned by the mean electrostatic potential, HSE06's valence-band top lies 0.43 eV below r²SCAN+rVV10's, and its conduction-band bottom 0.10 eV above r²SCAN+rVV10's, whose gap is 1.60 eV with the supercell's settings. These values leave out spin–orbit coupling, which narrows the ground state's gap by 0.14 eV. Unless it is said below, a deep level stays put while those edges move, so its depth changes by that edge's shift.", "The level (+1/−1) takes more than one electron at once (negative U), and there the charge 0 lies 0.21 eV higher.", "At a charge of +1, it has 2 Al at 1.88 Å, where Te had 1 Cu at 2.58 Å, 2 Al at 2.63 Å and 1 Ag at 2.75 Å (of which 1 Ag is now 4.03 Å away and 1 Cu is now 4.22 Å away), and lies 1.2 Å off the site, and one Cu atom has moved 0.7 Å away from the defect's site. At a charge of −1, it has 1 Al at 1.72 Å, 1 Cu at 2.33 Å and 1 Ag at 2.91 Å, where Te had 1 Cu at 2.58 Å, 2 Al at 2.63 Å and 1 Ag at 2.75 Å (of which 1 Al is now 3.56 Å away), and lies 1.5 Å off the site, and one Ag atom has moved 1.4 Å towards the defect's site. At a charge of −2, with one unpaired electron and 51% of the atoms' spin on two Al and one Ag, it has 1 Al at 1.74 Å and 1 Cu at 2.44 Å, where Te had 1 Cu at 2.58 Å, 2 Al at 2.63 Å and 1 Ag at 2.75 Å (of which 1 Ag is now 3.28 Å away and 1 Al is now 3.47 Å away), and lies 1.7 Å off the site, and one Ag atom has moved 1.2 Å towards the defect's site.", "These energies put the crystal 7 meV per atom above its competing phases of other formulas, which is within the functional's error, so it is taken as level with them, which narrows the chemical potentials' range or fixes them.", "At a charge of 0 the defect can capture an electron from the conduction-band bottom, which frees 1.22 eV. The atoms then rearrange, by 21.6 amu^½ Å in mass-weighted distance, and give 1.11 eV to phonons, so the emission peaks at 0.11 eV. Of that relaxation, 0.05 eV is the correction for the cell's size, mostly for the ions' polarisation beyond it. The motion and its forces are only those within the cell. An atom moves by 1.5 Å or more, so that distance is too long if a like site lies nearer. By the forces that set off that motion, the phonons' mean energy is 17 meV, and so the Huang–Rhys factor is 65. That makes the band 0.33 eV wide at half its height in the cold, and 0.58 eV at 300 K. The two states' parabolas cross 0.00 eV up, which is the classical barrier to capture without light. Any error in HSE06's gap passes into these energies. This capture is at the level (0/−1), 0.90 eV above the valence-band top and 1.22 eV below the conduction-band bottom. That isn't among the levels above, since the state at a charge of 0 misses being stable by 0.21 eV where it comes nearest. In that state, with one unpaired electron and 56% of the atoms' spin on one Al and one Te, it has 2 Al at 1.78 to 2.01 Å, where Te had 1 Cu at 2.58 Å, 2 Al at 2.63 Å and 1 Ag at 2.75 Å (of which 1 Ag is now 3.74 Å away and 1 Cu is now 4.11 Å away), and lies 1.2 Å off the site. One pair of parabolas doesn't describe so long a move, so the phonons' energy, the Huang–Rhys factor and the barrier can't be trusted. By these energies so much of what the capture frees goes to phonons that it would hardly give light, so its peak and width are only for information. In our tests in GaN, this method's emission peaks were 0.15 to 0.9 eV too low.", "That near the conduction-band bottom, and at so high a charge, (−1/−2) may not lie in the gap at all, given the error of the correction for the cell's size.", "The size correction reaches 2.0 eV, so the energy at a charge of −3 is less sure. Only the nearest neighbours are listed, so longer bonds may be left out."]}, "run_times": {"this_property": ["Our DFT code, r²SCAN single point, 2 runs (8 atoms): 10 s (36 k-points) and 19 s (200 k-points) on 4 vCPUs (AMD EPYC).", "Our DFT code, r²SCAN single point with band energies, 3 runs (8 atoms): from 14 s (36 k-points, bands at 18 k-points) to 20 s (36 k-points, bands at 62 k-points) on 4 vCPUs (AMD EPYC), summing to 48 s.", "Our DFT code, HSE06 single point with band energies (8 atoms, 4×4×4 k-mesh, bands at 2 k-points): 80 s on 16 vCPUs (AMD EPYC).", "Our DFT code, r²SCAN DFPT Γ-point phonons, permittivity and Born charges with their ground state (8 atoms, 75 k-points, 6×6×6 k-mesh for the density and further k-points of its own for the field's response): 62 s on 16 vCPUs (AMD EPYC).", "pydefect, finite-size charge corrections, 20 runs: 2 to 3 s each on 4 vCPUs (AMD EPYC), summing to 43 s.", "Its runs, timed or not, include those on the perfect crystal, and any on an element, but not those behind its hull of competing phases."]}}